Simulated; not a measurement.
{"formula": "CaRuO4", "space_group": "P-1", "property": "infrared spectrum", "method": {"name": "r²SCAN, from the harmonic vibrations at Γ and the Born charges, with those charges from Berry phases, and with the electronic permittivity in HSE06", "program": "dft", "known_error": "In our tests of r²SCAN on 200 measured infrared and Raman lines of 41 crystals, half of the frequencies were within 1.6% and nine in ten within 7%, soft ones worst, but no intensity was compared with a measurement; none of those tests was on a magnet."}, "notes": ["In our tests HSE06's electronic permittivity was 5% below the measured one in MnO, and 7 to 25% below PBEsol+U's in four oxides.", "By symmetry, the optical modes are 18Ag, seen in Raman spectra alone; and 15Au, seen in infrared spectra alone.", "Only a few kinds of bond are examined in naming a mode's motion, so it may also stretch others.", "The lines are at their harmonic, transverse frequencies. Stability away from Γ wasn't calculated. Intensities are areas, averaged over directions and for a mole of the formula as it's written. A relative one has the largest as 100, and is null where symmetry forbids the line. Only the main shares of the kinetic energy are given.", "The remaining notes are on the crystal's structure and ground state.", "r²SCAN can choose the wrong magnetic order, or give one to a crystal that really has none."], "caution": "Some of these results are doubtful; see the notes after them.", "structure": {"cell": {"a": 5.057, "b": 5.333, "c": 6.475, "alpha": 111.15, "beta": 107, "gamma": 93.1}, "sites": [["Ca", "2i", 0.1125, 0.352, 0.2359], ["Ru", "2i", 0.3864, 0.1353, 0.7136], ["O", "2i", 0.1267, 0.3006, 0.5902], ["O", "2i", 0.2209, 0.058, 0.9002], ["O", "2i", 0.2961, 0.6467, 0.0876], ["O", "2i", 0.452, 0.7981, 0.5565]], "relaxed_in": "r²SCAN", "starting_structure": "a calculated one from the Alexandria database"}, "values": {"infrared_active_lines": 15, "strongest_line_cm-1": 674, "its_intensity_km_per_mol": 977, "total_intensity_km_per_mol": 4363, "highest_polar_longitudinal_frequency_cm-1": 863, "lines": [{"frequency_cm-1": 119, "symmetry": "Ag", "relative_intensity": null, "raman_active": true, "kinetic_energy": "Ru 60%, O 25%, Ca 15%", "motion": "shifts RuO₄ groups"}, {"frequency_cm-1": 130, "symmetry": "Ag", "relative_intensity": null, "raman_active": true, "kinetic_energy": "Ru 68%, O 22%", "motion": "shifts RuO₄ groups"}, {"frequency_cm-1": 141, "symmetry": "Au", "relative_intensity": 18, "raman_active": false, "kinetic_energy": "O 85%", "motion": "turns RuO₄ groups"}, {"frequency_cm-1": 154, "symmetry": "Ag", "relative_intensity": null, "raman_active": true, "kinetic_energy": "Ca 71%, O 22%"}, {"frequency_cm-1": 156, "symmetry": "Au", "relative_intensity": 25, "raman_active": false, "kinetic_energy": "O 57%, Ca 40%"}, {"frequency_cm-1": 171, "symmetry": "Ag", "relative_intensity": null, "raman_active": true, "kinetic_energy": "O 51%, Ca 48%"}, {"frequency_cm-1": 173, "symmetry": "Au", "relative_intensity": 0, "raman_active": false, "kinetic_energy": "O 44%, Ca 32%, Ru 25%"}, {"frequency_cm-1": 190, "symmetry": "Ag", "relative_intensity": null, "raman_active": true, "kinetic_energy": "Ru 61%, O 37%", "motion": "shifts RuO₄ groups"}, {"frequency_cm-1": 195, "symmetry": "Au", "relative_intensity": 21, "raman_active": false, "kinetic_energy": "Ca 61%, O 25%"}, {"frequency_cm-1": 222, "symmetry": "Au", "relative_intensity": 11, "raman_active": false, "kinetic_energy": "Ca 57%, Ru 24%, O 20%"}, {"frequency_cm-1": 223, "symmetry": "Ag", "relative_intensity": null, "raman_active": true, "kinetic_energy": "Ca 76%"}, {"frequency_cm-1": 238, "symmetry": "Ag", "relative_intensity": null, "raman_active": true, "kinetic_energy": "Ca 50%, O 39%"}, {"frequency_cm-1": 254, "symmetry": "Au", "relative_intensity": 11, "raman_active": false, "kinetic_energy": "O 87%", "motion": "bends RuO₄ groups"}, {"frequency_cm-1": 264, "symmetry": "Ag", "relative_intensity": null, "raman_active": true, "kinetic_energy": "O 87%"}, {"frequency_cm-1": 275, "symmetry": "Au", "relative_intensity": 32, "raman_active": false, "kinetic_energy": "O 80%", "motion": "turns RuO₄ groups"}, {"frequency_cm-1": 292, "symmetry": "Ag", "relative_intensity": null, "raman_active": true, "kinetic_energy": "O 87%", "motion": "bends RuO₄ groups"}, {"frequency_cm-1": 309, "symmetry": "Au", "relative_intensity": 41, "raman_active": false, "kinetic_energy": "O 82%", "motion": "bends RuO₄ groups"}, {"frequency_cm-1": 312, "symmetry": "Ag", "relative_intensity": null, "raman_active": true, "kinetic_energy": "O 88%"}, {"frequency_cm-1": 318, "symmetry": "Au", "relative_intensity": 7, "raman_active": false, "kinetic_energy": "O 85%", "motion": "bends RuO₄ groups"}, {"frequency_cm-1": 332, "symmetry": "Ag", "relative_intensity": null, "raman_active": true, "kinetic_energy": "O 97%", "motion": "bends RuO₄ groups"}, {"frequency_cm-1": 350, "symmetry": "Ag", "relative_intensity": null, "raman_active": true, "kinetic_energy": "O 89%", "motion": "bends RuO₄ groups"}, {"frequency_cm-1": 378, "symmetry": "Ag", "relative_intensity": null, "raman_active": true, "kinetic_energy": "O 95%", "motion": "bends RuO₄ groups"}, {"frequency_cm-1": 397, "symmetry": "Au", "relative_intensity": 5, "raman_active": false, "kinetic_energy": "O 96%", "motion": "bends RuO₄ groups"}, {"frequency_cm-1": 411, "symmetry": "Ag", "relative_intensity": null, "raman_active": true, "kinetic_energy": "O 97%", "motion": "bends RuO₄ groups"}, {"frequency_cm-1": 426, "symmetry": "Au", "relative_intensity": 4, "raman_active": false, "kinetic_energy": "O 97%", "motion": "bends RuO₄ groups"}, {"frequency_cm-1": 674, "symmetry": "Au", "relative_intensity": 100, "raman_active": false, "kinetic_energy": "O 87%", "motion": "stretches Ru–O antisymmetrically"}, {"frequency_cm-1": 700, "symmetry": "Ag", "relative_intensity": null, "raman_active": true, "kinetic_energy": "O 88%", "motion": "stretches Ru–O antisymmetrically"}, {"frequency_cm-1": 736, "symmetry": "Ag", "relative_intensity": null, "raman_active": true, "kinetic_energy": "O 87%", "motion": "stretches Ru–O antisymmetrically"}, {"frequency_cm-1": 737, "symmetry": "Au", "relative_intensity": 70, "raman_active": false, "kinetic_energy": "O 82%, Ru 18%", "motion": "stretches Ru–O antisymmetrically"}, {"frequency_cm-1": 765, "symmetry": "Au", "relative_intensity": 82, "raman_active": false, "kinetic_energy": "O 85%, Ru 15%", "motion": "stretches Ru–O antisymmetrically"}, {"frequency_cm-1": 783, "symmetry": "Ag", "relative_intensity": null, "raman_active": true, "kinetic_energy": "O 84%, Ru 16%", "motion": "stretches Ru–O antisymmetrically"}, {"frequency_cm-1": 807, "symmetry": "Au", "relative_intensity": 18, "raman_active": false, "kinetic_energy": "O 96%", "motion": "stretches Ru–O"}, {"frequency_cm-1": 840, "symmetry": "Ag", "relative_intensity": null, "raman_active": true, "kinetic_energy": "O 94%", "motion": "stretches Ru–O"}]}, "ground_state": {"method": "r²SCAN", "program": "dft", "energy_above_hull_meV_per_atom": 14, "magnetic_order": "antiferromagnetic"}, "notes_on_the_results": {"notes": ["The second strongest line, at 765 cm⁻¹, is 82% as strong as the strongest, so a small error could make them change places.", "The Born charges, as means over directions and each element's atoms, are 2.99 for Ca, 4.25 for Ru and −1.81 for O. A line's dipole needn't follow from the mean Born charges, since their principal values run from 3.34 to 5.39 for Ru and from −3.63 to −0.83 for O.", "The remaining notes are on the crystal's structure and ground state.", "The crystal's relaxation began in space group I4_1/a with 12 atoms in the primitive cell, and didn't keep that symmetry.", "Another structure of this formula, one from OQMD in space group Pbcn, lies 10 meV per atom below the crystal.", "Without a U, the gap in r²SCAN of a compound with moments on an open d shell can be several times too narrow.", "The ground state leaves out spin–orbit coupling, which is strong on Ru, and can change or remove the moments, and with them the order and any gap."]}, "run_times": {"this_property": ["r²SCAN finite-difference Γ-point phonons with their ground state (24 atoms, 90 k-points, spin-polarised): 53 min on 16 vCPUs (AMD EPYC).", "r²SCAN single point with Berry-phase polarisation, 37 runs (24 atoms, 168 k-points, spin-polarised): 2.6 to 6.7 min each on 16 vCPUs (AMD EPYC), summing to 2.7 h.", "HSE06 single point (24 atoms, 30 k-points, spin-polarised): 57 s on 16 vCPUs (AMD EPYC).", "HSE06 DFPT permittivity and Born charges with their ground state (24 atoms, 30 k-points, spin-polarised): 45 min on 32 vCPUs (Intel Xeon).", "Together these used 81 vCPU-hours."]}}